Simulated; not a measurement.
{"formula": "SiC", "space_group": "P6_3mc", "property": "a dopant's or impurity's charge states, levels and formation energy", "of": {"defect": "Rh on C's site", "site": ["C", "2a", 0, 0, 0.1874]}, "series": ["Guests on C's site in SiC (P6_3mc)", "Rh on C's site in different crystals"], "results": {"r²SCAN": {"method": {"name": "r²SCAN supercell at one k-point, searched from several starting structures in PBEsol, corrected for its size, and set against HSE06's band edges, with the energies of the states that are stable or nearly so from a larger supercell of 184 atoms", "program": "VASP 6.6.1 for the supercells and the alignment of the band edges, and our DFT code for the host's permittivities, gap in HSE06 and competing phases, with our own scripts for the search, the relaxations and the size correction", "known_error": "As it's run here, against 33 measured levels of 4d and 5d metals on a site (21 in Si or Ge), this method was 0.18 eV off on average, or 14% of the gap (35% at worst), and mostly too high, where guessing mid-gap is 26% off. Any that it didn't find in the gap (5) count as at its edge. That passed our mark. The tests of the method as it's run here weren't blind: the calculation, and our rules for which values count, were refined after results on those cases had been seen, though nothing was fitted to them. Formation energies were checked only for 8 interstitial 3d metals in Si, and were 0.43 eV (16%) from measured ones on average, and mostly too low.", "formation_energies": "They are VASP's, all lowered by 0.12 eV, which is our DFT code's difference from it on single points at a charge of +1, each with its own elements. That is because VASP's PAW files here are lighter."}, "values": {"host_band_gap_in_HSE06_eV": 3.14, "stable_charges": null, "transition_levels": [{"charges": "+1/0", "above_valence_band_eV": null, "below_conduction_band_eV": null}, {"charges": "0/-1", "above_valence_band_eV": null, "below_conduction_band_eV": null}], "formation_energy_with_fermi_level_at_valence_band_top_eV": {"+1": 3.08, "0": null, "-1": 8.3}, "formation_energy_with_fermi_level_in_mid_gap_eV": null, "growth_for_these_energies": {"favours_the_defect": "most", "chemical_potentials_from_elements_at_0_K_eV": {"Rh": -1.1, "C": 0.0}, "in_equilibrium_with": ["solid RhSi from the Materials Project"]}, "unpaired_electrons": {"+1": 0, "0": 1, "-1": 0}}, "bader_charges": {"method": "Bader's partition of r²SCAN's density in our DFT code, on VASP's structures and spins, in units of e. They are usually much smaller than formal charges.", "by_the_cell's_charge": {"+1": {"guest": -1.89, "atom_that_it_replaces": -2.89, "nearest_neighbours": [{"element": "Si", "count": 4, "mean_charge": 2.73, "in_the_perfect_crystal": 2.89}]}, "−1": {"guest": -1.85, "atom_that_it_replaces": -2.89, "nearest_neighbours": [{"element": "Si", "count": 4, "mean_charge": 2.44, "in_the_perfect_crystal": 2.89}]}}}, "second_code": {"method": "Our DFT code repeated the stable states in r²SCAN as single points on VASP's structures and spins, with its own PAW files and its own energies of the elements. It then searched each for a lower electronic state, with the spin free and the atoms held. The structures, the band edges, any change in a larger supercell and any hydrogen-like estimate are taken from the first calculation, so those aren't checked. For a localised carrier only the closed shell at its structure was repeated, since its energy is taken from that.", "search_by_charge": {"+1": "It found no state more than 0.05 eV lower.", "−1": "It found no state more than 0.05 eV lower."}}}, "HSE06": {"method": {"name": "HSE06 supercell at one k-point, with the atoms relaxed from where r²SCAN left them after a search in PBEsol, and corrected for its size, with r²SCAN's changes of energy in a larger supercell of 184 atoms", "program": "Our DFT code, after the semilocal runs in VASP 6.6.1, with our own scripts for the search, the relaxations and the size correction", "known_error": "As it's run here, against 33 measured levels of 4d and 5d metals on a site (21 in Si or Ge), this method was 0.12 eV off on average, or 10% of the gap (32% at worst), and mostly too high, where guessing mid-gap is 26% off. Any that it didn't find in the gap (6) count as at its edge. That passed our mark. The tests of the method as it's run here weren't blind: the calculation, and our rules for which values count, were refined after results on those cases had been seen, though nothing was fitted to them."}, "values": {"host_band_gap_eV": 3.14, "stable_charges": [1, 0, -1], "transition_levels": [{"charges": "+1/0", "above_valence_band_eV": 2.46, "below_conduction_band_eV": 0.68}, {"charges": "0/-1", "above_valence_band_eV": 2.58, "below_conduction_band_eV": 0.56}], "capture_of_a_carrier": {"charge_before": 0, "captures": "hole", "zero_phonon_line_eV": 2.46, "relaxation_energy_eV": 0.89, "mean_phonon_energy_meV": 51, "huang_rhys_factor": null, "classical_barrier_to_nonradiative_capture_eV": 0.7, "emission_peak_if_radiative_eV": 1.57, "emission_width_at_300_K_eV": 0.58}}}, "DD-RSH-CAM": {"method": {"name": "DD-RSH-CAM supercell at one k-point, with the atoms relaxed from where r²SCAN left them after a search in PBEsol, and corrected for its size, with r²SCAN's changes of energy in a larger supercell of 184 atoms", "program": "Our DFT code, after the semilocal runs in VASP 6.6.1, with our own scripts for the search, the relaxations and the size correction", "known_error": "As it's run here, against 31 measured levels of 4d and 5d metals on a site (21 in Si or Ge), this method was 0.17 eV off on average, or 13% of the gap (32% at worst), and mostly too high, where guessing mid-gap is 25% off. Any that it didn't find in the gap (6) count as at its edge. That passed our mark. It gave no value for 2 more. The tests of the method as it's run here weren't blind: the calculation, and our rules for which values count, were refined after results on those cases had been seen, though nothing was fitted to them."}, "values": {"host_band_gap_eV": 3.34, "stable_charges": [1, 0, -1], "transition_levels": [{"charges": "+1/0", "above_valence_band_eV": 2.62, "below_conduction_band_eV": 0.72}, {"charges": "0/-1", "above_valence_band_eV": 2.73, "below_conduction_band_eV": 0.61}], "capture_of_a_carrier": {"charge_before": 0, "captures": "hole", "zero_phonon_line_eV": 2.62, "relaxation_energy_eV": 0.87, "mean_phonon_energy_meV": 51, "huang_rhys_factor": null, "classical_barrier_to_nonradiative_capture_eV": 0.87, "emission_peak_if_radiative_eV": 1.75, "emission_width_at_300_K_eV": 0.57}}}}, "agreement": "The functionals HSE06 and DD-RSH-CAM agree that this defect can turn positive (a donor level) or negative (an acceptor level), and that it is stable at a charge of +1, 0 and −1. A level counts here however deep it is, and needn't dope the crystal. The defect has no settled list of charges in r²SCAN. Of the levels that can be compared, (+1/0) differs most: HSE06 and DD-RSH-CAM put it 78% and 78% of the way up their gaps, and differ by under 1% of the gap. Levels that aren't settled in r²SCAN are left out of this comparison, and may differ more. These results aren't independent: the hybrids start from r²SCAN's structures and spins, or from each other's, and try no other charge, and r²SCAN takes HSE06's band edges.", "formation_energy_from_the_elements_in_mid_gap": {"about": "The guest comes from its element at 0 K, and any atom that it replaces returns to its own, so no compound limits their chemical potentials. The Fermi level is in the middle of HSE06's gap, and each method has its own lowest charge there. The elements have r²SCAN's structures and magnetic orders in each method, but for weak moments and moves worth under 0.05 eV, and any change that r²SCAN found in a larger supercell is added in each. Unless it's noted otherwise, the r²SCAN and rev-vdW-DF2 values are VASP's, shifted by our DFT code's difference from it on single points in r²SCAN. The HSE06 value comes from the same code and supercells as its levels, with no dispersion forces. The rev-vdW-DF2 value comes from single points in VASP on r²SCAN's structures and spins, at each charge within 0.5 eV of the lowest in r²SCAN. HSE06's and rev-vdW-DF2's formation energies haven't been checked against measurements. HSE06's value rests on elemental Rh, and a hybrid is poorly suited to a metal with partly filled d bands.", "r²SCAN": {"no_value": "It isn't settled in this method."}, "HSE06": {"program": "our DFT code", "charge": 1, "energy_eV": 3.23, "by_charge_with_fermi_level_at_valence_band_top_eV": {"+1": 1.66, "0": 4.12, "−1": 6.71}}, "rev-vdW-DF2": {"no_value": "It isn't settled in this method."}}, "explaining_quantities": {"about": "These are for the first supercell, and the charges that came out stable, except those whose energy is only an estimate. Each functional relaxes from the last one's structure, and stops once it's predicted to gain under 8 meV more (16 in r²SCAN, after its first step), so distances may be a few hundredths of an Å off its own minimum, or still the last one's. One k-point can split bonds that should be equal, by as much as 6% for a soft centre in a narrow gap, and so a splitting of that size doesn't show a real distortion. A guest's move off its site may be false too. Orbitals are Kohn–Sham ones at the supercell's one k-point, which misses the band edges, and count from that functional's own valence-band top with no correction for the cell's charge, so they aren't transition levels. The nearest atoms needn't all be bonded.", "host_band_edges_on_r²SCAN's_structure_with_the_mean_potentials_aligned": {"r²SCAN": {"valence_band_top_eV": 0.0, "conduction_band_bottom_eV": 2.61}, "HSE06": {"valence_band_top_eV": -0.48, "conduction_band_bottom_eV": 2.66}}, "host_static_permittivity_in_r²SCAN_principal_values": [9.8, 9.8, 10.4], "r²SCAN": {"moments_and_shares": "within VASP's atomic spheres", "nearest_atoms_of_the_replaced_atom_Å": {"Si": [1.89, 1.89, 1.89, 1.89]}, "by_charge": {"+1": {"is_settled": false, "no_atom_moved_in_this_functional": true, "nearest_atoms_Å": {"Si": [2.2, 2.2, 2.2, 2.21]}, "guest_off_its_site_Å": 0.35, "largest_move_of_a_host_atom_Å": 0.67, "the_cell's_moment_μB": 0, "highest_filled_orbital": {"eV": -0.26, "percent_on_the_guest": 4}, "lowest_empty_orbital": {"eV": 2.67, "percent_on_the_guest": 29}}, "0": {"is_settled": false, "nearest_atoms_Å": {"Si": [2.21, 2.21, 2.21, 2.22]}, "guest_off_its_site_Å": 0.47, "largest_move_of_a_host_atom_Å": 0.81, "percent_of_the_trapped_carrier_on_the_guest": 10}, "-1": {"is_settled": false, "nearest_atoms_Å": {"Si": [2.21, 2.21, 2.21, 2.27], "C": [2.71, 2.71, 2.73]}, "guest_off_its_site_Å": 0.54, "largest_move_of_a_host_atom_Å": 0.93, "the_cell's_moment_μB": 0, "highest_filled_orbital": {"eV": 1.69, "percent_on_the_guest": 7}, "lowest_empty_orbital": {"eV": 2.93, "percent_on_the_guest": 6}}}}, "HSE06": {"moments_and_shares": "Hirshfeld's and Voronoi's, in our DFT code", "nearest_atoms_of_the_replaced_atom_Å": {"Si": [1.89, 1.89, 1.89, 1.89]}, "by_charge": {"+1": {"nearest_atoms_Å": {"Si": [2.19, 2.19, 2.19, 2.2]}, "guest_off_its_site_Å": 0.37, "largest_move_of_a_host_atom_Å": 0.67, "the_cell's_moment_μB": 0, "highest_filled_orbital": {"eV": -0.26, "percent_on_the_guest": 10}, "lowest_empty_orbital": {"eV": 3.25, "percent_on_the_guest": 11}}, "0": {"nearest_atoms_Å": {"Si": [2.2, 2.2, 2.21, 2.21]}, "guest_off_its_site_Å": 0.48, "largest_move_of_a_host_atom_Å": 0.81, "the_cell's_moment_μB": 1, "moment_on_the_guest_μB": 0.04, "highest_filled_orbital": {"eV": 1.56, "percent_on_the_guest": 4}, "lowest_empty_orbital": {"eV": 2.93, "percent_on_the_guest": 5}}, "-1": {"nearest_atoms_Å": {"Si": [2.21, 2.21, 2.22, 2.25], "C": [2.69, 2.7, 2.71]}, "guest_off_its_site_Å": 0.57, "largest_move_of_a_host_atom_Å": 0.93, "the_cell's_moment_μB": 0, "highest_filled_orbital": {"eV": 1.86, "percent_on_the_guest": 3}, "lowest_empty_orbital": {"eV": 3.47, "percent_on_the_guest": 1}}}}, "DD-RSH-CAM": {"moments_and_shares": "Hirshfeld's and Voronoi's, in our DFT code", "nearest_atoms_of_the_replaced_atom_Å": {"Si": [1.89, 1.89, 1.89, 1.89]}, "by_charge": {"+1": {"nearest_atoms_Å": {"Si": [2.19, 2.19, 2.19, 2.2]}, "guest_off_its_site_Å": 0.37, "largest_move_of_a_host_atom_Å": 0.67, "the_cell's_moment_μB": 0, "highest_filled_orbital": {"eV": -0.25, "percent_on_the_guest": 12}, "lowest_empty_orbital": {"eV": 3.52, "percent_on_the_guest": 9}}, "0": {"nearest_atoms_Å": {"Si": [2.2, 2.2, 2.21, 2.21]}, "guest_off_its_site_Å": 0.47, "largest_move_of_a_host_atom_Å": 0.8, "the_cell's_moment_μB": 1, "moment_on_the_guest_μB": 0.04, "highest_filled_orbital": {"eV": 1.61, "percent_on_the_guest": 4}, "lowest_empty_orbital": {"eV": 3.2, "percent_on_the_guest": 5}}, "-1": {"nearest_atoms_Å": {"Si": [2.21, 2.21, 2.21, 2.25], "C": [2.7, 2.71, 2.73]}, "guest_off_its_site_Å": 0.56, "largest_move_of_a_host_atom_Å": 0.92, "the_cell's_moment_μB": 0, "highest_filled_orbital": {"eV": 1.88, "percent_on_the_guest": 3}, "lowest_empty_orbital": {"eV": 3.68, "percent_on_the_guest": 1}}}}}, "structure": {"host": {"relaxed_in": "r²SCAN", "relaxed_by": "our DFT code", "cell": {"a": 3.078, "c": 10.077}, "sites": [["Si", "2a", 0, 0, 0], ["Si", "2b", "1/3", "2/3", 0.2501], ["C", "2a", 0, 0, 0.1874], ["C", "2b", "1/3", "2/3", 0.4381]], "starting_structure": "a calculated one from the Alexandria database"}, "defect_in_r²SCAN": {"supercell_vectors_Å": [[0.0, 0.0, 10.077], [9.233, 5.331, 0.0], [0.0, 10.662, 0.0]], "the_16_nearest_atoms_from_the_guest_by_charge_Å": {"+1, not settled": [["Si", 1.69, -0.95, 1.04], ["Si", -1.67, -0.96, 1.05], ["Si", 0.02, 1.94, 1.04], ["Si", 0.02, 0.02, -2.21], ["C", 0.02, -1.82, -2.22], ["C", -1.57, 0.93, -2.22], ["C", 1.61, 0.93, -2.22], ["C", -1.55, -2.7, 0.35], ["C", -3.11, 0.01, 0.35], ["C", 1.57, -2.69, 0.35], ["C", -1.55, 2.71, 0.35], ["C", 3.14, 0.01, 0.35], ["C", 1.58, 2.71, 0.35], ["C", -1.55, -0.89, 2.92], ["C", 1.57, -0.89, 2.91], ["C", 0.01, 1.81, 2.91]], "0, not settled": [["Si", 2.03, -0.71, 0.51], ["Si", 0.39, 2.11, 0.51], ["Si", 0.4, 0.23, -2.16], ["Si", -1.82, -1.05, 0.73], ["C", -2.76, 0.27, -0.19], ["C", -1.15, -2.53, -0.19], ["C", -1.18, -0.68, 2.44], ["Si", 0.4, 0.23, 2.97], ["C", 0.4, -1.57, -2.7], ["C", -1.17, 1.13, -2.7], ["C", 1.95, -2.48, -0.15], ["C", -1.17, 2.93, -0.15], ["C", 1.96, -0.68, 2.4], ["C", 0.39, 2.04, 2.4], ["Si", 0.4, -3.33, 0.48], ["Si", -2.69, 2.01, 0.48]], "-1, not settled": [["Si", 0.44, 2.11, 0.48], ["Si", 0.45, 0.26, -2.15], ["Si", 2.05, -0.68, 0.48], ["Si", -1.85, -1.07, 0.75], ["C", -2.68, 0.33, -0.23], ["C", -1.05, -2.49, -0.23], ["C", -1.11, -0.64, 2.41], ["Si", 0.46, 0.26, 2.94], ["C", -1.1, 1.17, -2.73], ["C", 0.46, -1.54, -2.73], ["C", -1.11, 2.98, -0.18], ["C", 0.45, 2.07, 2.38], ["C", 2.02, -0.64, 2.38], ["C", 2.03, -2.45, -0.18], ["Si", -2.62, 2.05, 0.45], ["Si", -2.63, 0.27, -2.08]]}}}, "notes": {"on all the methods": ["Charges from +1 to −3 were calculated, in a supercell of 96 atoms whose images lie 10.1 Å apart. There, at one mean-value k-point, away from Γ, VASP relaxed 72 defect structures with PBEsol, and then, with r²SCAN, the best at each charge that the defect held. A relaxation stops, often at its first step in the second functional, once it is predicted to gain under 4 meV more in the first or 8 meV in the second (16 after its first step), and that gain is counted. One that runs out of steps may have up to 50 meV left. The size correction (after Kumagai and Oba) uses a static permittivity of 9.8 to 10.4 by axis. Of the structures in PBEsol, 28 began from random distortions on the reported site, at charges of +1, 0 and −1. Where PBEsol left other forms near the best there, the lowest few were relaxed in r²SCAN too. Last, two in PBEsol began from the best structure of a nearby charge. That stage found no clearly lower state that is counted. Each of two sites of C had its own search through the charges. The numbers here are for the site C1, on which the defect costs least in PBEsol at a charge of −1.", "The levels on the other site are only for information, and are from r²SCAN's energies in the first supercell, counted from HSE06's valence-band top. On C2 it costs 0.27 eV more in mid-gap, and has (+1/0) at 2.27 eV; (0/−1) unsettled at 2.76 eV.", "Only the nearest neighbours are listed, so longer bonds may be left out.", "An element's sites are numbered in the order in which the structure lists them.", "Every value leaves out spin–orbit coupling, which in r²SCAN hardly changes the host's gap.", "The host was relaxed with its symmetry kept. On a coarser k-mesh that both codes took, VASP's gap with the supercell's PAW files differs from our DFT code's in HSE06 by +0.004 eV (+0.1%), and in DD-RSH-CAM by +0.027 eV (+0.8%).", "DD-RSH-CAM's share of exact exchange comes from the electronic permittivity in r²SCAN, and wasn't made self-consistent. Fitted to the screening in the random-phase approximation on r²SCAN's bands, its inverse range is 1.45 Å⁻¹.", "The search can still miss a lower structure. In 91 settled defects of a random sample, twelve further random starting structures at each charge that they held lowered the least energy at some Fermi level by over 0.1 eV in 11, in r²SCAN's first supercell. The median of those falls was 0.4 eV (17% of the gap), and the largest 1.9 eV. Counting unstable charges too, 27 of 424 states fell by over 0.1 eV. This record's values include no such further random structures.", "To scale any error here, 0.1 eV is 3.2% of this crystal's gap in HSE06. The tests and other runs of ours that the methods' notes cite mostly used earlier builds of the programs."], "on r²SCAN": ["Aligned by the mean electrostatic potential, HSE06's valence-band top lies 0.48 eV below r²SCAN's, and its conduction-band bottom 0.05 eV above r²SCAN's, whose gap is 2.61 eV with the supercell's settings. Unless it is said below, a deep level stays put while those edges move, so its depth changes by that edge's shift.", "With r²SCAN, VASP also relaxed the states that are stable or nearly so in a larger supercell, of 184 atoms whose images lie 13.0 Å apart, and corrected them likewise. That changed their energies by −0.06 eV at +1, +0.02 eV at 0, +0.03 eV at 0 with the electron trapped and +0.06 eV at −1. The results include those changes, while the structures and the relaxation that follows a capture are the first cell's. Any other charge takes the change of the nearest one that was repeated without a trapped carrier. Counting from the valence-band top, the first cell alone gave (+1/0) at 2.25 eV; (0/−1) unsettled at 2.85 eV. Not all of that is settled.", "The charges' crossing (+1/−1) lies 2.61 eV above the valence-band top.", "At a charge of −1, it has 4 Si at 2.21 to 2.27 Å, where C had 4 Si at 1.89 Å, and lies 0.5 Å off the site, and one Si atom has moved 0.9 Å away from the defect's site. At a charge of +1, it has 4 Si at 2.20 Å, where C had 4 Si at 1.89 Å, and lies 0.3 Å off the site. At a charge of 0 the defect has the localised electron. 30% of its orbital is on one Si, with 10% on one Rh nearby. The Si's 3 bonds to C, of 1.87 Å, shorten by 0.01 Å, and its bond to Rh, of 2.20 Å, lengthens by 0.02 Å. The Si moves 0.49 Å relative to those neighbours. A bond forms between two Si, which close from 2.96 to 2.50 Å.", "The following capture's numbers are only for information, and aren't settled, since the energy of one of its two charges isn't. At a charge of 0 the defect can capture a hole from the valence-band top, which frees 2.35 eV. The atoms then move, by 7.7 amu^½ Å in mass-weighted distance, and give 0.96 eV to phonons, so the emission peaks at 1.39 eV. Of that relaxation, 0.10 eV is the correction for the cell's size, mostly for the ions' polarisation beyond it. The motion and its forces are only those within the cell. By the forces that set off that motion, the phonons' mean energy is 50 meV, and so the Huang–Rhys factor is 19. That makes the band 0.51 eV wide at half its height in the cold, and 0.60 eV at 300 K. The two states' parabolas cross 0.50 eV up, which is the classical barrier to capture without light. Any error in HSE06's gap passes into these energies.", "Where Rh has a partly filled d or f shell, its levels are less sure, since r²SCAN misplaces such a shell.", "At a charge of 0 the electron is loosely trapped. In our tests such ones came out up to 1.1 eV deeper than in HSE06, so that charge's energy and levels aren't settled. That charge may be the lowest in mid-gap, so the energy there isn't settled.", "These numbers aren't settled, and are only for information. The charges that came out stable are +1, 0 and −1. With the Fermi level at the valence-band top, the formation energy came out at 5.42 eV at a charge of 0. A localised carrier's energy is from an orbital of the distorted cell without it, and moves with its band edge from r²SCAN to HSE06. Counted from the valence-band top, the runs put the level (+1/0) at 2.35 eV and the level (0/−1) at 2.88 eV. In mid-gap the formation energy came out at 4.64 eV.", "The supercell's shape and volume were held, and the strain around this Rh reaches its images, so the formation energies may be too high or too low.", "HSE06 often makes so wide a gap too narrow, by a few tenths of an eV or, in the widest, by over 2 eV, so levels may lie further from one edge or both than is given, and one just inside the true gap may be missed. The edges' error also passes into the formation energies of charged states, and of those with a shallow or localised carrier.", "The chemical potentials rest on energies at 0 K in r²SCAN, by our DFT code, of the elements, the host and any competing phases, each relaxed within its symmetry and searched for lower magnetic states in small cells. Those phases were picked from lists of known and predicted crystals by earlier calculations and learned potentials' estimates, so one may have been missed. Unmeasured cells that seem to be only the host with a little of the guest weren't counted.", "The formation energy depends only on the difference between the two chemical potentials, and other pairs may give the same."], "on HSE06": ["Our DFT code then relaxed the perfect cell and four of the defect's structures in HSE06, on the same lattice. The perfect cell's atoms hardly moved. The valence-band top and the gap of 3.14 eV are HSE06's by our DFT code for the crystal's own cell, whose atoms were relaxed likewise, but on a k-mesh and with its symmetry kept. That hardly changed the gap.", "At each structure's end our DFT code searched for a lower electronic state, with the net spin free. The atoms were held in that search, so it can miss a state that is lower only once they have moved. For the states that count it found none more than 0.03 eV lower.", "With r²SCAN, VASP also relaxed the states that are stable or nearly so in a larger supercell, of 184 atoms whose images lie 13.0 Å apart, and corrected them likewise. That changed their energies by −0.06 eV at +1, +0.03 eV at 0 and +0.06 eV at −1. HSE06 wasn't run in that cell, and its energies at those charges are given the same changes. Any other charge takes the change of the nearest one that was repeated without a trapped carrier. Where its own electron is spread and not trapped, that state takes the change of the one without it.", "As the Fermi level rises through the gap, the defect's charge goes from +1 to 0, then −1. (+1/0) lies 2.46 eV above the valence-band top and 0.68 eV below the conduction-band bottom. (0/−1) lies 2.58 eV above the valence-band top and 0.56 eV below the conduction-band bottom.", "Counting from the valence-band top, the study from r²SCAN's energies, in the same gap, has (+1/0) at 2.35 eV; (0/−1) unsettled at 2.88 eV. That study's energy at a charge of 0 isn't plain r²SCAN's, whose self-interaction tends to spread a carrier. The trapped electron's energy is taken from its orbital, as calculated in the same structure without that carrier. Not all of that study's levels are settled.", "At a charge of −1, it has 4 Si at 2.21 to 2.25 Å and 2 C at 2.69 Å, where C had 4 Si at 1.89 Å, and lies 0.6 Å off the site, and one Si atom has moved 0.9 Å away from the defect's site. At a charge of 0, with one unpaired electron, it has 4 Si at 2.21 Å, where C had 4 Si at 1.89 Å, and lies 0.5 Å off the site, and one Si atom has moved 0.8 Å away from the defect's site. At a charge of +1, it has 4 Si at 2.19 Å, where C had 4 Si at 1.89 Å, and lies 0.4 Å off the site.", "The defect's own relaxation in HSE06 gained 0.02 eV at +1, 0.01 eV at 0 and 0.01 eV at −1. With self-interaction taken out, the study in r²SCAN traps an electron 0.79 eV from the conduction-band bottom, at a charge of 0. Methods can differ by half an eV or more on such a carrier, even on one structure.", "At a charge of 0 the defect can capture a hole from the valence-band top, which frees 2.46 eV. The atoms then move, by 8.1 amu^½ Å in mass-weighted distance, and give 0.89 eV to phonons, so the emission peaks at 1.57 eV. Of that relaxation, 0.07 eV is the correction for the cell's size, mostly for the ions' polarisation beyond it. The motion and its forces are only those within the cell. By the forces that set off that motion, the phonons' mean energy is 51 meV. That makes the band 0.50 eV wide at half its height in the cold, and 0.58 eV at 300 K. The two states' parabolas cross 0.70 eV up, which is the classical barrier to capture without light. Any error in HSE06's gap passes into these energies. Stiff modes rule the phonons' mean energy, and far softer ones the atoms' motion, so that Huang–Rhys factor can't be trusted. This isn't the light of a transition within Rh's own d or f shells, which wasn't calculated. This hybrid's light, as it's calculated here, wasn't checked against measurement.", "Where Rh has a partly filled d or f shell, its levels are less sure, since its starting structures and spins come from semilocal functionals, and a hybrid too can misplace such a shell.", "The charge 0 is stable by only 0.06 eV, which is within this method's error, so it may not be stable at all. HSE06 often makes so wide a gap too narrow, by a few tenths of an eV or, in the widest, by over 2 eV, so levels may lie further from one edge or both than is given, and one just inside the true gap may be missed."], "on DD-RSH-CAM": ["Our DFT code then relaxed the perfect cell and four of the defect's structures in DD-RSH-CAM, on the same lattice. The perfect cell's atoms hardly moved. The valence-band top and the gap of 3.34 eV are DD-RSH-CAM's by our DFT code for the crystal's own cell, whose atoms were relaxed likewise, but on a k-mesh and with its symmetry kept. That hardly changed the gap. DD-RSH-CAM's share of exact exchange falls from 100% at short range to 15% at long range, which is the inverse of the crystal's electronic permittivity, and is half way between at 0.3 Å.", "At each structure's end our DFT code searched for a lower electronic state, with the net spin free. The atoms were held in that search, so it can miss a state that is lower only once they have moved. For the states that count it found none more than 0.03 eV lower.", "With r²SCAN, VASP also relaxed the states that are stable or nearly so in a larger supercell, of 184 atoms whose images lie 13.0 Å apart, and corrected them likewise. That changed their energies by −0.06 eV at +1, +0.03 eV at 0 and +0.06 eV at −1. DD-RSH-CAM wasn't run in that cell, and its energies at those charges are given the same changes. Any other charge takes the change of the nearest one that was repeated without a trapped carrier. Where its own electron is spread and not trapped, that state takes the change of the one without it.", "As the Fermi level rises through the gap, the defect's charge goes from +1 to 0, then −1. (+1/0) lies 2.62 eV above the valence-band top and 0.72 eV below the conduction-band bottom. (0/−1) lies 2.73 eV above the valence-band top and 0.61 eV below the conduction-band bottom.", "Counting from the valence-band top, the study from r²SCAN's energies, in HSE06's gap of 3.1 eV, has (+1/0) at 2.35 eV; (0/−1) unsettled at 2.88 eV. That puts (+1/0) 0.79 eV below HSE06's conduction-band bottom. That study's energy at a charge of 0 isn't plain r²SCAN's, whose self-interaction tends to spread a carrier. The trapped electron's energy is taken from its orbital, as calculated in the same structure without that carrier. Not all of that study's levels are settled.", "At a charge of −1, it has 4 Si at 2.21 to 2.25 Å, where C had 4 Si at 1.89 Å, and lies 0.6 Å off the site, and one Si atom has moved 0.9 Å away from the defect's site. At a charge of 0, with one unpaired electron, it has 4 Si at 2.20 Å, where C had 4 Si at 1.89 Å, and lies 0.5 Å off the site, and one Si atom has moved 0.8 Å away from the defect's site. At a charge of +1, it has 4 Si at 2.19 Å, where C had 4 Si at 1.89 Å, and lies 0.4 Å off the site.", "The defect's own relaxation in DD-RSH-CAM gained 0.01 eV at +1, 0.01 eV at 0 and 0.02 eV at −1. With self-interaction taken out, the study in r²SCAN traps an electron 0.79 eV from the conduction-band bottom, at a charge of 0. Methods can differ by half an eV or more on such a carrier, even on one structure.", "At a charge of 0 the defect can capture a hole from the valence-band top, which frees 2.62 eV. The atoms then move, by 8.0 amu^½ Å in mass-weighted distance, and give 0.87 eV to phonons, so the emission peaks at 1.75 eV. Of that relaxation, 0.07 eV is the correction for the cell's size, mostly for the ions' polarisation beyond it. The motion and its forces are only those within the cell. By the forces that set off that motion, the phonons' mean energy is 51 meV. That makes the band 0.50 eV wide at half its height in the cold, and 0.57 eV at 300 K. The two states' parabolas cross 0.87 eV up, which is the classical barrier to capture without light. Any error in DD-RSH-CAM's gap passes into these energies. Stiff modes rule the phonons' mean energy, and far softer ones the atoms' motion, so that Huang–Rhys factor can't be trusted. This isn't the light of a transition within Rh's own d or f shells, which wasn't calculated. This hybrid's light, as it's calculated here, wasn't checked against measurement.", "Where Rh has a partly filled d or f shell, its levels are less sure, since its starting structures and spins come from semilocal functionals, and a hybrid too can misplace such a shell.", "The charge 0 is stable by only 0.05 eV, which is within this method's error, so it may not be stable at all."]}, "run_times": ["HSE06 single point, with a search for lower states, in our DFT code (96 atoms): 147 s on 8 vCPUs (AMD EPYC).", "HSE06 relaxation, with a search for lower states, in our DFT code (96 atoms): 65 s on 8 vCPUs (AMD EPYC).", "HSE06 band edges of the host in our DFT code, 2 runs (8 atoms): 6 to 9 s each on 16 vCPUs (AMD EPYC).", "HSE06 relaxation of the host's own cell in our DFT code (8 atoms): 11 s on 8 vCPUs (AMD EPYC).", "HSE06 relaxation, with a search for lower states, in our DFT code, 4 runs (96 atoms): 15 to 24 s each on one H200.", "DD-RSH-CAM single point, with a search for lower states, in our DFT code (96 atoms): 237 s on 8 vCPUs (AMD EPYC).", "DD-RSH-CAM relaxation, with a search for lower states, in our DFT code (96 atoms): 75 s on 8 vCPUs (AMD EPYC).", "DD-RSH-CAM band edges of the host in our DFT code, 2 runs (8 atoms): 7 to 9 s each on 16 vCPUs (AMD EPYC).", "DD-RSH-CAM relaxation of the host's own cell in our DFT code (8 atoms): 19 s on 8 vCPUs (AMD EPYC).", "DD-RSH-CAM relaxation, with a search for lower states, in our DFT code, 4 runs (96 atoms): 26 to 40 s each on one H200.", "HSE06 single point, with a search for lower states, in our DFT code (96 atoms): 9 s on one H200.", "DD-RSH-CAM single point, with a search for lower states, in our DFT code (96 atoms): 21 s on one H200.", "HSE06 single point of a reference in our DFT code, 2 runs (1 to 4 atoms): 16 to 25 s each on 8 vCPUs (AMD EPYC).", "r²SCAN single point, with a search for lower states, in our DFT code, 4 runs (96 atoms): 57 to 116 s each on 8 vCPUs (AMD EPYC, Intel Xeon).", "r²SCAN single point of a reference in our DFT code, 2 runs (1 to 4 atoms): 5 s each on 8 vCPUs (AMD EPYC)."]}